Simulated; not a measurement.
{"formula": "Ca2CuIrO6", "space_group": "P2_1/c", "property": "magnetic moments under pressure", "method": {"name": "r²SCAN, from cells of slightly less and more volume with the shape and atoms relaxed, at 0 K", "program": "dft", "known_error": "In our tests of r²SCAN on three strongly magnetic metals, the net moment's fall with pressure was within 12% of the measured one in two of them, but three times too small in YFe₂, and in 29 crystals whose d ln m/d ln V was 1 or more, another meta-GGA found no magnetic order in half, and typically differed by a factor of two in the rest."}, "notes": ["The values leave out spin–orbit coupling.", "The remaining notes are on the crystal's structure and ground state.", "Without a U, r²SCAN can turn an insulating oxide or halide with moments into a metal.", "The magnetic orders were compared without spin–orbit coupling, which is strong on Ir, and can change which is lowest.", "r²SCAN can give a metal moments that are too large, or that the real one lacks, and can choose the wrong order."], "caution": "Some of these results are doubtful; see the notes after them.", "structure": {"cell": {"a": 5.405, "b": 5.649, "c": 9.205, "beta": 126.04}, "sites": [["Ca", "4e", 0.2628, 0.0635, 0.7493], ["Cu", "2a", 0, 0, 0], ["Ir", "2d", 0.5, 0, 0.5], ["O", "4e", 0.1517, 0.032, 0.2497], ["O", "4e", 0.2564, 0.6892, 0.0479], ["O", "4e", 0.3669, 0.2137, 0.0517]], "relaxed_in": "r²SCAN", "starting_structure": "a calculated one from the Materials Project"}, "values": {"log_moment_slope_with_log_volume": 0.13, "hydrostatic_bulk_modulus_GPa": 140}, "ground_state": {"method": "r²SCAN", "program": "dft", "energy_above_hull_meV_per_atom": 28, "magnetic_order": "antiferromagnetic"}, "notes_on_the_results": {"notes": ["With 2% less and more volume (steps of 0.02 in ln V), and the shape and atoms relaxed, in the same magnetic order, the pressure changes by +2.97 and −2.61 GPa, which is a bulk modulus of 140 GPa. Each 1% of volume changes a by 0.44%, b by 0.44% and c by 0.20%, and the angles too.", "The integral of the spin density's size, which is 0.35 μB per atom, changes by −0.26% when squeezed and by +0.26% when stretched, so d ln m/d ln V is 0.13.", "In this method a strain lowers the structure's energy, so it is mechanically unstable, and these results are for it with its symmetry kept.", "The remaining notes are on the crystal's structure and ground state.", "Against the structure on which the magnetic orders were first compared, the lowest one's relaxation strains the crystal by up to 1.5%."]}, "run_times": {"this_property": ["r²SCAN relaxation in a fixed cell, 7 runs (20 atoms, 392 k-points, spin-polarised): from 92 s (2 steps) to 4.4 min (5 steps) on 16 vCPUs (AMD EPYC), summing to 18 min."]}}